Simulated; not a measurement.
{"material": "amorphous Al₀.₆Si₀.₄O₁.₇ on SiGe", "family": "amorphous insulators on silicon, germanium and other cubic channels", "design": {"channel": "SiGe", "host": "Al", "guest": "Si", "share": 0.4, "nitrogen": 0}, "what": "one cell of amorphous Al₀.₆Si₀.₄O₁.₇", "formula": "Al26O73Si17", "method": "Quenched from the melt with the learned potential PET-MAD, which also gave the vibrations, and relaxed with its cell in r²SCAN (our DFT code). The gap with vibrations is from one snapshot, so its difference from the gap at rest is noisy. A gap is at Γ. It passes over one filled level for every 20 anions, and up to as many empty ones that are spread over fewer than ten atoms. The optical permittivity is from r²SCAN in VASP.", "check_against_measurements": {"summary": "This method failed its check, against internal photoemission from one group on 12 channels and photoemission from seven groups on silicon. Between channels, a change in the insulator's conduction edge over the channel's valence edge was 0.68 eV off (root mean square), where 0.5 was allowed and predicting no change gives 0.70. A change of insulator was 0.69 eV off for electrons, against 0.64, and 0.87 for holes, against 0.92. Without silica, both were about twice as far off as predicting no change. Against internal photoemission, the conduction edges of insulators other than silica lay 0.5 eV too low on silicon, on average, and 0.5 eV too high on germanium. Barriers for holes were 0.7 eV too high on average, and Al₂O₃'s and HfO₂'s on silicon 0.9 to 2.3 eV too high. Nine of the alloy channels weren't compared, SiGe among them. The channel's gap, which the barrier for electrons subtracts, is unchecked, as are the density, the permittivity and the bonds.", "properties": {}}, "caveats": ["By our own rule, a cell is partly crystallised if its cations' strongest Bragg peak is over half a perfect crystal's. Glassy ones have 0.15 to 0.4 of it, and some lie between.", "The hybrid's gaps of these glasses can miss those of real films by about 2 eV either way. Silica's is 9.9 eV against a measured 8.9 (Afanas'ev and Stesmans, 2000)."], "quench_ps": 13.8, "partly_crystallised": false, "density_g_cm3": 2.255, "optical_permittivity_zz": 2.192, "gap_ev": {"r2scan": 4.991, "hse06": 6.058, "dielectric_dependent_pbe0": 8.932, "dielectric_dependent_pbe0_with_vibrations": 8.395}, "cations": {"Al": {"anions_around": 4.269, "median_bond_angstrom": 1.793}, "Si": {"anions_around": 4.0, "median_bond_angstrom": 1.624}}, "largest_force_left_ev_angstrom": 0.053, "structure_from_learned_potential": {"lattice_angstrom": [[11.989, 0.0, 0.0], [0.0, 11.989, 0.0], [0.0, 0.0, 11.989]], "sites_fractional": [["O", 0.1431, 0.8799, 0.9282], ["Si", 0.7634, 0.6178, 0.627], ["O", 0.7958, 0.6108, 0.0728], ["Al", 0.2091, 0.2452, 0.8846], ["Al", 0.9402, 0.068, 0.0959], ["O", 0.8094, 0.0976, 0.0248], ["O", 0.9768, 0.8784, 0.7871], ["Al", 0.8116, 0.4531, 0.7704], ["Al", 0.4827, 0.4318, 0.4076], ["O", 0.6909, 0.5687, 0.7312], ["O", 0.6237, 0.4501, 0.3612], ["O", 0.9248, 0.9961, 0.2371], ["O", 0.291, 0.3442, 0.8284], ["O", 0.0895, 0.4945, 0.5546], ["Si", 0.579, 0.9806, 0.1074], ["O", 0.0712, 0.1155, 0.1097], ["O", 0.6677, 0.6596, 0.2781], ["Al", 0.7844, 0.9834, 0.9328], ["O", 0.937, 0.9487, 0.9936], ["O", 0.2257, 0.9644, 0.7275], ["O", 0.5146, 0.0762, 0.6505], ["Si", 0.7368, 0.3706, 0.3364], ["O", 0.444, 0.1204, 0.8627], ["Al", 0.2737, 0.8448, 0.6371], ["O", 0.3971, 0.3515, 0.3303], ["O", 0.794, 0.0201, 0.7911], ["Al", 0.1214, 0.1586, 0.4559], ["Al", 0.9131, 0.8613, 0.2939], ["O", 0.0829, 0.5143, 0.9086], ["Si", 0.6007, 0.088, 0.5501], ["O", 0.1637, 0.6492, 0.4186], ["Al", 0.4241, 0.3857, 0.8228], ["Si", 0.0978, 0.7602, 0.4556], ["O", 0.3454, 0.9336, 0.9205], ["O", 0.6467, 0.2178, 0.5598], ["Al", 0.7916, 0.2668, 0.572], ["O", 0.9949, 0.72, 0.5416], ["O", 0.6607, 0.2754, 0.0423], ["O", 0.4096, 0.8625, 0.5981], ["O", 0.0016, 0.1501, 0.3829], ["Si", 0.1989, 0.0976, 0.6946], ["O", 0.872, 0.1885, 0.197], ["Si", 0.8244, 0.0345, 0.6623], ["O", 0.2073, 0.4427, 0.3749], ["Al", 0.6207, 0.8267, 0.8853], ["O", 0.1389, 0.1531, 0.7983], ["Al", 0.0065, 0.6279, 0.8703], ["Al", 0.5918, 0.3339, 0.6392], ["O", 0.8022, 0.7481, 0.6387], ["O", 0.8657, 0.1557, 0.625], ["O", 0.1757, 0.8377, 0.5321], ["O", 0.6516, 0.077, 0.18], ["Si", 0.615, 0.3948, 0.0091], ["Al", 0.7395, 0.1899, 0.1228], ["O", 0.6288, 0.9589, 0.9777], ["O", 0.7343, 0.3583, 0.6798], ["O", 0.0199, 0.6757, 0.7356], ["O", 0.4646, 0.5031, 0.7441], ["O", 0.6806, 0.2608, 0.2767], ["Al", 0.3765, 0.0644, 0.9786], ["Si", 0.5284, 0.8117, 0.6311], ["O", 0.2684, 0.775, 0.7687], ["O", 0.5697, 0.6932, 0.9006], ["O", 0.7872, 0.8465, 0.3794], ["O", 0.5875, 0.8559, 0.7453], ["O", 0.7214, 0.445, 0.9235], ["Si", 0.441, 0.1515, 0.7358], ["O", 0.129, 0.0963, 0.5817], ["O", 0.2688, 0.1679, 0.0003], ["Al", 0.8423, 0.7529, 0.0365], ["Al", 0.7134, 0.5486, 0.1883], ["Al", 0.0064, 0.588, 0.6176], ["O", 0.6153, 0.4828, 0.1096], ["O", 0.9313, 0.3757, 0.8209], ["O", 0.7879, 0.0926, 0.3797], ["O", 0.8855, 0.9266, 0.5977], ["O", 0.8657, 0.5778, 0.872], ["O", 0.2319, 0.2273, 0.4064], ["Al", 0.6564, 0.122, 0.3232], ["Si", 0.012, 0.8692, 0.9137], ["Al", 0.7052, 0.8015, 0.2586], ["Si", 0.1953, 0.5288, 0.4773], ["O", 0.8361, 0.7978, 0.1784], ["O", 0.9789, 0.7416, 0.9675], ["O", 0.4972, 0.279, 0.735], ["Si", 0.8989, 0.1145, 0.3086], ["O", 0.0996, 0.304, 0.9725], ["O", 0.6055, 0.8713, 0.1834], ["O", 0.4804, 0.5808, 0.4397], ["O", 0.8015, 0.4535, 0.2532], ["O", 0.7079, 0.0073, 0.5832], ["O", 0.5071, 0.6753, 0.6531], ["O", 0.8718, 0.5342, 0.6466], ["Al", 0.6194, 0.5985, 0.4045], ["Al", 0.4398, 0.5495, 0.5932], ["Al", 0.754, 0.8619, 0.5295], ["Si", 0.0127, 0.4001, 0.9277], ["O", 0.9207, 0.4295, 0.0296], ["O", 0.4565, 0.0291, 0.0951], ["O", 0.7172, 0.6019, 0.5057], ["O", 0.7677, 0.8246, 0.9329], ["O", 0.301, 0.5398, 0.5588], ["O", 0.3206, 0.1542, 0.6757], ["O", 0.5076, 0.4124, 0.5526], ["Al", 0.9457, 0.801, 0.6679], ["Al", 0.5552, 0.6135, 0.7837], ["O", 0.2167, 0.3015, 0.201], ["O", 0.0353, 0.8201, 0.353], ["Al", 0.1642, 0.2199, 0.0961], ["Si", 0.2506, 0.8835, 0.8456], ["Si", 0.8252, 0.511, 0.9827], ["Si", 0.2633, 0.3295, 0.3234], ["O", 0.504, 0.3975, 0.9402], ["O", 0.8046, 0.338, 0.4474], ["O", 0.5645, 0.0725, 0.4231], ["O", 0.6143, 0.8178, 0.5258]]}, "structure_after_r2scan": {"lattice_angstrom": [[12.155, 0.176, -0.36], [0.176, 12.179, -0.077], [-0.36, -0.077, 11.687]], "sites_fractional": [["O", 0.1463, 0.8748, 0.938], ["Si", 0.7615, 0.6204, 0.6247], ["O", 0.8054, 0.61, 0.0805], ["Al", 0.2146, 0.2541, 0.8793], ["Al", 0.9428, 0.0656, 0.0993], ["O", 0.8109, 0.0911, 0.0225], ["O", 0.9761, 0.8721, 0.794], ["Al", 0.8094, 0.4569, 0.7684], ["Al", 0.4812, 0.4331, 0.3968], ["O", 0.6938, 0.572, 0.7288], ["O", 0.6183, 0.4519, 0.3531], ["O", 0.9263, 0.9998, 0.2445], ["O", 0.2945, 0.35, 0.8269], ["O", 0.093, 0.4958, 0.5618], ["Si", 0.5843, 0.9849, 0.1057], ["O", 0.0711, 0.1139, 0.1026], ["O", 0.6648, 0.6619, 0.2733], ["Al", 0.7861, 0.975, 0.9341], ["O", 0.9403, 0.941, 0.0038], ["O", 0.2245, 0.9639, 0.7344], ["O", 0.5138, 0.0782, 0.6422], ["Si", 0.733, 0.3727, 0.3388], ["O", 0.4456, 0.1199, 0.8595], ["Al", 0.2731, 0.8415, 0.6449], ["O", 0.3904, 0.3515, 0.3261], ["O", 0.7922, 0.013, 0.7922], ["Al", 0.1301, 0.1599, 0.4522], ["Al", 0.9042, 0.8685, 0.3002], ["O", 0.0828, 0.5109, 0.9158], ["Si", 0.5985, 0.0908, 0.5449], ["O", 0.1493, 0.6419, 0.4159], ["Al", 0.4242, 0.3898, 0.8146], ["Si", 0.0884, 0.7525, 0.4593], ["O", 0.3431, 0.9408, 0.9336], ["O", 0.6437, 0.2168, 0.5632], ["Al", 0.7862, 0.2631, 0.5805], ["O", 0.9877, 0.7147, 0.5417], ["O", 0.6736, 0.2789, 0.0326], ["O", 0.402, 0.8601, 0.5979], ["O", 0.0048, 0.162, 0.3848], ["Si", 0.2024, 0.0935, 0.6912], ["O", 0.8738, 0.1896, 0.1968], ["Si", 0.822, 0.03, 0.6635], ["O", 0.2001, 0.4369, 0.3775], ["Al", 0.6235, 0.8241, 0.8868], ["O", 0.1459, 0.1626, 0.7879], ["Al", 0.0066, 0.6254, 0.8783], ["Al", 0.5879, 0.3337, 0.64], ["O", 0.7993, 0.7479, 0.6396], ["O", 0.8605, 0.15, 0.633], ["O", 0.1683, 0.8231, 0.543], ["O", 0.6631, 0.0776, 0.1763], ["Si", 0.6259, 0.3978, 0.0031], ["Al", 0.7437, 0.1861, 0.1163], ["O", 0.6309, 0.9551, 0.9768], ["O", 0.729, 0.3584, 0.6851], ["O", 0.016, 0.6712, 0.7413], ["O", 0.471, 0.504, 0.7388], ["O", 0.6816, 0.264, 0.2732], ["Al", 0.3796, 0.0725, 0.9774], ["Si", 0.524, 0.8109, 0.6267], ["O", 0.2747, 0.7774, 0.7803], ["O", 0.5766, 0.6932, 0.9014], ["O", 0.7814, 0.8502, 0.382], ["O", 0.5861, 0.8549, 0.7444], ["O", 0.7275, 0.4496, 0.9217], ["Si", 0.4412, 0.1514, 0.7294], ["O", 0.1345, 0.0837, 0.571], ["O", 0.2711, 0.1722, 0.9981], ["Al", 0.8477, 0.7496, 0.0405], ["Al", 0.7216, 0.552, 0.1902], ["Al", 0.0025, 0.5847, 0.6189], ["O", 0.6261, 0.4852, 0.106], ["O", 0.9301, 0.3787, 0.8181], ["O", 0.7939, 0.1, 0.3845], ["O", 0.88, 0.9218, 0.5991], ["O", 0.8676, 0.5793, 0.8774], ["O", 0.2383, 0.2268, 0.4103], ["Al", 0.6621, 0.1286, 0.3205], ["Si", 0.0159, 0.8632, 0.9246], ["Al", 0.7018, 0.8008, 0.2576], ["Si", 0.1901, 0.5267, 0.4791], ["O", 0.83, 0.801, 0.1811], ["O", 0.9839, 0.7385, 0.9779], ["O", 0.4901, 0.2786, 0.7267], ["Si", 0.9002, 0.1196, 0.3135], ["O", 0.1034, 0.303, 0.9673], ["O", 0.6021, 0.8767, 0.1839], ["O", 0.474, 0.5804, 0.4276], ["O", 0.8018, 0.4548, 0.2657], ["O", 0.7039, 0.0066, 0.5797], ["O", 0.5076, 0.6756, 0.647], ["O", 0.8692, 0.5346, 0.6441], ["Al", 0.6095, 0.5995, 0.3943], ["Al", 0.4413, 0.5517, 0.5842], ["Al", 0.7447, 0.8609, 0.5315], ["Si", 0.0142, 0.4003, 0.9291], ["O", 0.9285, 0.4282, 0.0341], ["O", 0.4666, 0.0437, 0.0961], ["O", 0.7088, 0.6065, 0.5004], ["O", 0.7706, 0.8209, 0.933], ["O", 0.3019, 0.5429, 0.5566], ["O", 0.3196, 0.1471, 0.6678], ["O", 0.5093, 0.4154, 0.5455], ["Al", 0.9428, 0.7966, 0.6704], ["Al", 0.56, 0.6131, 0.7814], ["O", 0.2083, 0.2975, 0.1994], ["O", 0.0267, 0.8183, 0.3557], ["Al", 0.1616, 0.2145, 0.0892], ["Si", 0.2502, 0.8848, 0.8569], ["Si", 0.8317, 0.5115, 0.9872], ["Si", 0.2596, 0.3273, 0.3245], ["O", 0.512, 0.3994, 0.9331], ["O", 0.7966, 0.3378, 0.4577], ["O", 0.5672, 0.08, 0.411], ["O", 0.6059, 0.8204, 0.522]]}, "run_times": ["r²SCAN and HSE06 on the channel's crystal in our DFT code (8 atoms): 40 s on 16 vCPUs (AMD EPYC).", "melt, quench and vibrations of the glass with PET-MAD, 6 runs (116 atoms): 2,317 to 2,415 s each on 4 vCPUs (AMD EPYC).", "r²SCAN relaxation of the glass in our DFT code, 6 runs (116 atoms): 118 to 211 s each on 16 vCPUs (AMD EPYC, Intel Xeon).", "levels of the glass in our DFT code, once with HSE06 and twice with dielectric-dependent PBE0, 6 runs (116 atoms): 167 to 314 s each on 16 vCPUs (AMD EPYC, Intel Xeon).", "melt and quench of the insulator on the channel with PET-MAD, 10 runs (239 atoms): 990 to 1,347 s each on 16 vCPUs (AMD EPYC).", "r²SCAN relaxation of the stack in our DFT code, 10 runs (239 atoms): 164 to 600 s each on 16 vCPUs (AMD EPYC, Intel Xeon)."]}